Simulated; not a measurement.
{"formula": "CsTmCoS3", "space_group": "Cmcm", "property": "effective masses", "method": {"name": "r²SCAN+rVV10 without spin–orbit coupling or phonons, as the bare bands' conductivity masses, averaged over each edge's carriers at 300 K", "program": "Our DFT code and BoltzTraP2 26.3.1", "known_error": "We have no test on magnets or on bands as narrow as its electrons', whose masses depend strongly on the functional, and whose real carriers often hop as small polarons."}, "notes": ["A carrier's mass is the harmonic mean over directions.", "The distance to the next band is the least at one k-point, among the states within 0.1 eV of the edge.", "Real 4f levels, which are left out, can lie within the gap, and then take the place of a band edge.", "The moments are held in their order, which a real crystal may have lost at 300 K. Another order, even of nearly the same energy, can halve or double a heavy mass.", "Values are capped at 50 mₑ. A heavier mass is only rough, and the interpolation's noise can make it far too light.", "The remaining notes are on the crystal's structure and ground state.", "Tm is calculated as trivalent, with its 4f electrons held in the core, so their moment and levels are left out. Its PAW file is pslibrary's, regenerated with an added f projector that was set by agreement with VASP.", "Tm's empty 4f level may really lie below the conduction band, and narrow the gap.", "Without a U, the gap in r²SCAN+rVV10 of a compound with moments on an open d shell can be several times too narrow.", "r²SCAN+rVV10 can choose the wrong magnetic order, or give one to a crystal that really has none."], "caution": "Some of these results are doubtful; see the notes after them.", "structure": {"cell": {"a": 3.904, "b": 15.266, "c": 10.306}, "sites": [["Cs", "4c", 0, 0.2615, 0.25], ["Tm", "4a", 0, 0, 0], ["Co", "4c", 0, 0.5359, 0.25], ["S", "4c", 0, 0.951, 0.25], ["S", "8f", 0, 0.3862, 0.562]], "relaxed_in": "r²SCAN+rVV10", "starting_structure": "a calculated one from the Materials Project"}, "values": {"electron_mass_mₑ": 3.3, "electron_masses_by_direction_mₑ": {"along c": 1.8, "along a": 3.2, "along b": "over 50"}, "electron_density_of_states_mass_mₑ": 4.9, "effective_density_of_conduction_states_at_300_K_per_cm3": 2.7e+20, "distance_to_the_next_conduction_band_of_its_spin_eV": 0.17, "hole_mass_mₑ": 1.3, "hole_masses_by_direction_mₑ": {"along c": 0.61, "along a": 1.4, "along b": "over 50"}, "hole_density_of_states_mass_mₑ": 2.5, "effective_density_of_valence_states_at_300_K_per_cm3": 1e+20, "distance_to_the_next_valence_band_of_its_spin_eV": 0.14}, "ground_state": {"method": "r²SCAN+rVV10", "program": "our DFT code", "energy_above_hull_meV_per_atom": 0, "magnetic_order_without_4f_moments": "antiferromagnetic"}, "notes_on_the_results": {"notes": ["Electrons: 1.77 mₑ along c, 3.16 along a and 56 along b, with a harmonic mean of 3.34. Their density-of-states mass, with all bands and valleys, is 4.91 mₑ. At the edge's own wavevector, the next band of its spin lies 0.38 eV higher. Among the states within 0.1 eV of the edge, that vertical distance falls to about 0.17 eV.", "Holes: 0.61 mₑ along c, 1.40 along a and 180 along b, with a harmonic mean of 1.27. Their density-of-states mass, with all bands and valleys, is 2.51 mₑ. At the edge's own wavevector, the next band of its spin lies 0.37 eV lower. Among the states within 0.1 eV of the edge, that vertical distance falls to about 0.14 eV.", "HSE06 puts a band edge in another valley, so the masses may differ from these.", "The gap of these bands, 1.01 eV, is well under HSE06's, 2.49, but HSE06 can overstate the gaps of such compounds, so either may be the nearer.", "The magnetic cell is twice as large as the crystal's primitive cell. That folds the bands, so the next band can be the same one, brought from another wavevector."]}, "run_times": {"this_property": ["Our DFT code, r²SCAN+rVV10 single point with band energies, 6 runs (24 atoms, 60 k-points, spin-polarised): from 40 s (bands at 33 k-points) to 3.4 min (bands at 320 k-points) on 16 vCPUs (AMD EPYC), summing to 14 min.", "BoltzTraP2, band interpolation and Boltzmann transport (24 atoms, 16 bands, 728 irreducible k-points): 15 s on 4 vCPUs (AMD EPYC).", "Together these used 3.8 vCPU-hours."]}}